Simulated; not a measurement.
{"formula": "LaAu3In", "space_group": "Cmcm", "property": "Bader charges", "method": {"name": "r²SCAN, with Bader's analysis of the density", "program": "our DFT code", "known_error": "In our tests on over 100 crystals, our DFT code's and VASP's mean charges of an element differed by 0.01 e in the median, and by about 0.3 e at most, in perchlorates, where our DFT code's match a calculation with all the electrons."}, "notes": ["Sites are numbered by element in the order of the structure's list, and are given only where an element's atoms differ by 0.05 e or more.", "A Bader charge is not an oxidation state: in a salt it's usually smaller, and in an alloy it also counts how the atoms share the space.", "Our own script averages the atoms' charges, and gives any maximum of the density on a bond between two like atoms of a non-metal or metalloid to those atoms.", "Electrons between the atoms, as in an electride, count as an atom's unless the density has a maximum there.", "The values leave out spin–orbit coupling."], "values": {"mean_charges_e": {"La": 1.7, "Au": -0.81, "In": 0.74}, "charges_of_unlike_sites_e": {"Au1": -0.85, "Au2": -0.83, "Au3": -0.75}, "mean_basin_volumes_Å3": {"La": 21.7, "Au": 25.1, "In": 19.1}}, "structure": {"cell": {"a": 3.811, "b": 27.567, "c": 4.422}, "sites": [["La", "4c", 0, 0.0788, 0.25], ["Au", "4c", 0, 0.3715, 0.25], ["Au", "4c", 0, 0.4709, 0.25], ["Au", "4c", 0, 0.6921, 0.25], ["In", "4c", 0, 0.7918, 0.25]], "relaxed_in": "r²SCAN", "starting_structure": "a calculated one from the Alexandria database"}, "ground_state": {"method": "r²SCAN", "program": "our DFT code", "energy_above_hull_meV_per_atom": 57, "magnetic_order": "none"}, "run_times": {"this_property": ["Our DFT code, r²SCAN single point with Bader charges (10 atoms, 495 k-points): 9 s on 16 vCPUs (AMD EPYC)."]}}